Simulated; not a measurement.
{"formula": "ScPtGaSi", "space_group": "C2/m", "property": "relaxed structure and formation energy", "method": {"name": "r²SCAN", "program": "dft", "known_error": "On alloys and other crystals with few anions or none in our tests, it missed measured formation enthalpies by 0.05 eV per atom and volumes by 1.5% on average. Its competing phases and elements may have used any of our builds. Put on one zero, their energies agreed within 0.13 meV per atom in nine of ten, but about one magnetic run in fifty ended in another state."}, "notes": ["A learned potential took the relaxation's first steps, and DFT finished it. No distortion of lower symmetry was looked for, except any that an order of spins or orbitals brings, so the crystal may be unstable against one.", "The values with spin–orbit coupling rest on a further run, with no atom moved. All the others leave it out.", "The hull is built from a list of measured and predicted phases of these elements, in the same method. Most of those were relaxed by a learned potential and then loosely by DFT, which in a few left the potential's cell as it was.", "In our tests the cohesive energies of 22 transition metals missed by 0.4 eV per atom on average, and a compound carries its elements' errors in proportion.", "The states at the Fermi level are averaged over about 0.1 eV.", "The formation energy is relative to hcp Sc (ferromagnetic in r²SCAN, unlike the real metal; the moments lower that metal by about 40 meV per Sc atom), fcc Pt, α-Ga and diamond Si.", "Our list of phases has no other structure of this formula, so none was compared."], "structure": {"cell": {"a": 9.676, "b": 4.159, "c": 6.443, "beta": 91.68}, "sites": [["Sc", "4i", 0.0798, 0, 0.2558], ["Pt", "4i", 0.2062, 0, 0.7273], ["Ga", "4i", 0.3718, 0, 0.0462], ["Si", "4i", 0.3789, 0, 0.4488]], "relaxed_in": "r²SCAN", "before_relaxation": {"source": "a calculated one from the Open Quantum Materials Database", "space_group": "C2/m", "cell": {"a": 9.764, "b": 4.181, "c": 6.48, "beta": 91.95}, "sites": [["Sc", "4i", 0.0798, 0, 0.2565], ["Pt", "4i", 0.2053, 0, 0.7259], ["Ga", "4i", 0.3715, 0, 0.0461], ["Si", "4i", 0.3791, 0, 0.4503]]}}, "values": {"formation_energy_eV_per_atom": -0.929, "energy_above_hull_meV_per_atom": 43, "cohesive_energy_eV_per_atom": 5.23, "band_gap_eV": 0.0, "states_at_fermi_level_per_eV_per_atom": 0.29, "unenhanced_sommerfeld_coefficient_mJ_per_K2_per_mol_of_atoms": 0.68, "density_g_per_cm3": 8.66, "volume_Å3_per_atom": 16.2, "magnetic_order": "none", "formation_energy_with_spin_orbit_eV_per_atom": -0.923, "band_gap_with_spin_orbit_eV": 0.0, "states_at_fermi_level_with_spin_orbit_per_eV_per_atom": 0.28, "dimensions_of_bonding": 3, "is_polar": false, "nearest_neighbours_Å": {"Si–Si": 2.42, "Pt–Si": 2.49, "Ga–Ga": 2.57, "Sc–Pt": 2.77}, "neighbours": {"Sc": "4 Pt (1 at 2.77, 2 at 2.93 and 1 at 3.24 Å), 5 Si (2 at 2.84, 1 at 3.12 and 2 at 3.13 Å), 5 Ga (2 at 2.90 and 3 at 3.17 Å) and 2 Sc at 3.55 and 3.60 Å", "Pt": "3 Si (1 at 2.49 and 2 at 2.50 Å), 3 Ga (1 at 2.57 and 2 at 2.66 Å) and 4 Sc (1 at 2.77, 2 at 2.93 and 1 at 3.24 Å)", "Ga": "1 Ga at 2.57 Å, 3 Pt (1 at 2.57 and 2 at 2.66 Å), 1 Si at 2.59 Å and 5 Sc (2 at 2.90 and 3 at 3.17 Å)", "Si": "1 Si at 2.42 Å, 3 Pt (1 at 2.49 and 2 at 2.50 Å), 1 Ga at 2.59 Å and 5 Sc (2 at 2.84, 1 at 3.12 and 2 at 3.13 Å)"}, "shortest_distances_of_other_pairs_Å": {"Pt–Pt": 3.71}, "lowest_mixture_of_other_formulas": [{"formula": "Sc5Pt4Si6", "space_group": "Immm", "share_of_atoms": 0.536, "formation_energy_eV_per_atom": -1.156, "structure_is_by_analogy": true}, {"formula": "ScPt2Ga7", "space_group": "I4/mmm", "share_of_atoms": 0.357, "formation_energy_eV_per_atom": -0.607, "structure_is_by_analogy": true}, {"formula": "ScPtSi", "space_group": "Pnma", "share_of_atoms": 0.107, "formation_energy_eV_per_atom": -1.272, "structure_is_from": "the Materials Project"}], "energy_above_that_mixture_meV_per_atom": 43}, "notes_on_the_results": {"notes": ["No lower state came from starting with parallel or opposed spins.", "Its electrons could fill whole bands, but these overlap the next by at least 1.39 eV."]}, "run_times": {"relaxation_and_ground_state": ["The learned potential PET-MAD, first guess at the structure, which DFT may not use (8 atoms): 11 s on 4 vCPUs (Intel Xeon).", "r²SCAN single point, 8 runs (8 atoms): from 10 s (240 k-points, light settings) to 23 s (240 k-points, spin-polarised, light settings) on 4 vCPUs (AMD EPYC), summing to 2.1 min.", "r²SCAN single point, 5 runs: from 10 s (8 atoms, 750 k-points) to 25 s (16 atoms, 144 k-points, spin-polarised, light settings) on 16 vCPUs (AMD EPYC), summing to 81 s.", "r²SCAN relaxation, 2 runs (8 atoms): 14 s (288 k-points, 6 steps) and 19 s (750 k-points, 5 steps) on 16 vCPUs (AMD EPYC).", "r²SCAN single point with band energies (8 atoms, 360 k-points, bands at 451 k-points): 10 s on 16 vCPUs (AMD EPYC).", "r²SCAN single point with density of states (8 atoms, 162 k-points, 1,296-point k-mesh for the density of states): 6 s on 16 vCPUs (AMD EPYC).", "r²SCAN+SOC single point with density of states (8 atoms, 162 k-points, 1,296-point k-mesh for the density of states): 26 s on 16 vCPUs (AMD EPYC).", "Together these used 51 vCPU-minutes."]}}